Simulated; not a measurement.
{"material": "OsO₂ on AlN(0001)", "family": "contacts to nitride semiconductors", "design": {"semiconductor": "AlN", "face": "(0001)", "contact": "OsO2"}, "name": "OsO₂ on AlN(0001)", "semiconductor": "AlN", "semiconductor_face": "(0001)", "contact": "OsO2", "contact_structure": "relaxed from COD 9007542", "contact_space_group": "P4_2/mnm", "spin": "none, so any magnetic order is left out", "terminating_element": null, "segregated_element": null, "method": "Periodic cells of alternating semiconductor and contact, each with two interfaces and its own orientation of the contact, which takes the strain. The learned potential PET-MAD chose each cell's endings and arrangement. Our DFT code then relaxed all but the semiconductor's middle in r²SCAN (PAW, 480 eV). A barrier joins r²SCAN's Fermi level to the bulk's HSE06 band edges through the electrostatic potential in that middle, with spin–orbit coupling in the valence edge. It is the named face's, and the interface energy is the mean of that face's and the opposite one's. The interface energy is against the bulk semiconductor and the strained contact, whose strain energy is the learned potential's, at the chemical potentials given, which are in the middle of any range that is left free, and against the pure element for any added atoms. That with no reservoir has each cell at the potentials that favour it least, of those that the two crystals allow. A relaxation has settled once its forces are under 0.12 eV/Å and the next step promises under 0.03 eV, or once they are under 0.35 eV/Å and two steps have gained under 0.03 eV.", "check_against_measurements": {"summary": "This method failed its comparison with measurements on such contacts. Against published electron barriers of 13 contacts on GaN and AlN, it was 1.16 eV off (root mean square), though studies of n-type and p-type layers differ by more than that among themselves. Within one study, the difference between two contacts was 1.00 eV off, which is worse than the 0.42 eV of predicting none. AlGaN₂, BN, most compounds and interface energies are unchecked. That comparison came before the search was made to favour stoichiometric faces, and a rerun of most of its cases was still worse than predicting none. The calculated gaps of GaN and AlN are 3.15 and 5.61 eV, against a measured 3.43 (Liu et al., MRS Proceedings) and 6.02 (Physical Review B 82, 075208, 2010). So these values are this method's, and aren't known to be a real contact's.", "properties": {}}, "notes": ["on this polar face the barrier is rough, as the potential's slope in the semiconductor's middle is followed in a straight line to the face", "every interface is clean and at 0 K; the search lets the outer 3 to 4 Å of each crystal mix, which for a reactive metal can take up most or all of the contact, as that may be only 11 Å thick", "the search is short and can miss the lowest arrangement, and the barriers have no image lowering or band bending", "the k-mesh is shifted to leave out the zone's centre, so states at a band's very edge aren't sampled; a negative barrier means that the Fermi level lies in the band, and its size is rough", "VASP supplied the band edges' small steps from the k-mesh to the true extrema, and the spin–orbit shift", "in choosing the cells, any more or less N than a stoichiometric face has was priced at whichever end of the semiconductor's range of chemical potentials favours it least", "the search could add or remove outer atoms, so the element that meets the contact needn't be the one that usually ends this face"], "caution": "Some of these results are doubtful; see the notes after them.", "electron_barrier_eV": 3.96, "hole_barrier_eV": 1.65, "hse06_band_gap_eV": 5.61, "interface_energy_J_per_m2": -4.02, "interface_energy_with_no_reservoir_J_per_m2": -0.81, "values_are": "means over the cells", "cells_without_a_result": 0, "barrier_standard_error_eV": 0.27, "barrier_standard_error_is": "from the 0.27 eV by which such a contact's cells usually scatter", "chemical_potentials_against_the_elements_eV": {"Al": -1.63, "N": -1.63, "Os": -1.57, "O": -0.79}, "cells": [{"contact_face": "(101)", "contact_strains_percent": [4.3, -2.0], "area_angstrom2": 50.1, "formula": "Al60N53O43Os16", "electron_barrier_eV": 3.96, "hole_barrier_eV": 1.65, "interface_energy_J_per_m2": -4.02, "rough_electron_barrier_at_the_opposite_face_eV": 3.45, "k_mesh": [6, 4, 1], "largest_force_eV_per_angstrom": 0.113, "relaxation_settled": true, "thickest_mixed_layer_angstrom": 1.0, "contact_atoms": 59, "contact_atoms_over_3.6_angstrom_from_the_semiconductors": 29, "structure_from_the_learned_potential": {"lattice_angstrom": [[0.0, 5.38, 0.0], [-9.318, 0.0, 0.0], [-3.714, -0.42, 35.831]], "species": ["O", "O", "O", "O", "Os", "Os", "Os", "Os", "O", "O", "O", "O", "O", "O", "O", "O", "Al", "O", "Al", "Al", "Al", "Al", "O", "Al", "N", "N", "N", "N", "N", "N", "Al", "Al", "Al", "Al", "Al", "Al", "N", "N", "N", "N", "N", "N", "Al", "Al", "Al", "Al", "Al", "Al", "N", "N", "N", "N", "N", "N", "Al", "Al", "Al", "Al", "Al", "Al", "N", "N", "N", "N", "N", "N", "Al", "Al", "Al", "Al", "Al", "Al", "N", "N", "N", "N", "N", "N", "Al", "Al", "Al", "Al", "Al", "Al", "N", "N", "N", "N", "N", "N", "Al", "Al", "Al", "Al", "Al", "Al", "N", "N", "N", "N", "N", "N", "Al", "Al", "Al", "Al", "Al", "Al", "N", "N", "N", "N", "N", "N", "Al", "Al", "Al", "Al", "Al", "Al", "O", "N", "N", "N", "N", "N", "Al", "Al", "Al", "Al", "Al", "Al", "O", "O", "O", "O", "O", "O", "O", "O", "Os", "Os", "Os", "Os", "O", "O", "O", "O", "O", "O", "O", "O", "Os", "Os", "Os", "Os", "O", "O", "O", "O", "O", "O", "O", "O", "Os", "Os", "Os", "Os", "O", "O", "O", "O"], "cartesian_positions_angstrom": [[-5.453, 5.317, -15.661], [-1.451, 2.541, -15.623], [-6.25, 2.522, -15.606], [-0.853, 5.205, -15.533], [0.061, 1.616, -14.866], [-4.682, 1.476, -14.898], [-2.405, 4.198, -14.85], [-7.717, 3.309, -14.601], [-3.774, 3.02, -14.446], [-3.286, 0.378, -14.159], [-0.777, 1.385, -13.049], [-6.635, 3.55, -12.885], [-5.394, 1.355, -12.955], [-1.852, 4.455, -12.722], [-9.028, 3.581, -12.617], [-7.78, 0.723, -12.542], [-0.078, 5.3, -12.209], [-4.549, 4.466, -12.268], [-4.655, 2.737, -12.086], [-6.172, 5.273, -12.201], [-3.18, 0.186, -12.211], [-1.459, 2.786, -12.132], [-3.053, 1.984, -12.148], [-7.769, 2.461, -12.018], [-0.028, 0.005, -10.314], [-6.245, 5.365, -10.291], [-4.735, 2.668, -10.206], [-7.752, 2.646, -10.21], [-1.456, 2.735, -10.241], [-3.073, 0.014, -10.25], [-3.086, 1.818, -9.748], [-4.653, 4.492, -9.715], [-7.783, 4.478, -9.668], [-9.32, 1.77, -9.612], [-1.556, 4.507, -9.639], [-6.212, 1.745, -9.599], [-3.096, 1.81, -7.802], [-4.663, 4.49, -7.788], [-7.774, 4.474, -7.773], [-9.314, 1.778, -7.738], [-1.546, 4.489, -7.748], [-6.218, 1.776, -7.727], [-3.112, 0.017, -7.2], [-4.647, 2.696, -7.197], [-1.559, 2.691, -7.174], [-6.21, 5.361, -7.163], [-7.765, 2.684, -7.155], [0.0, 5.37, -7.146], [-6.213, 5.372, -5.267], [-7.765, 2.69, -5.263], [-3.108, 5.383, -5.285], [-4.656, 2.69, -5.284], [0.002, -0.004, -5.258], [-1.554, 2.689, -5.272], [-7.764, 4.48, -4.671], [-0.002, 1.793, -4.677], [-4.655, 4.48, -4.684], [-6.207, 1.791, -4.686], [-1.559, 4.483, -4.683], [-3.108, 1.792, -4.684], [-7.765, 4.483, -2.781], [0.0, 1.793, -2.781], [-4.659, 4.483, -2.781], [-6.212, 1.793, -2.781], [-1.553, 4.483, -2.781], [-3.106, 1.793, -2.781], [-6.212, 5.38, -2.193], [-7.765, 2.69, -2.193], [-3.106, 5.38, -2.193], [-4.659, 2.69, -2.193], [0.0, 0.0, -2.193], [-1.553, 2.69, -2.193], [-6.212, 5.38, -0.294], [-7.765, 2.69, -0.294], [-3.106, 5.38, -0.294], [-4.659, 2.69, -0.294], [0.0, 0.0, -0.294], [-1.553, 2.69, -0.294], [-7.765, 4.483, 0.294], [0.0, 1.793, 0.294], [-4.659, 4.483, 0.294], [-6.212, 1.793, 0.294], [-1.553, 4.483, 0.294], [-3.106, 1.793, 0.294], [-7.765, 4.483, 2.193], [0.0, 1.793, 2.193], [-4.659, 4.483, 2.193], [-6.212, 1.793, 2.193], [-1.553, 4.483, 2.193], [-3.106, 1.793, 2.193], [-6.212, 5.38, 2.781], [-7.765, 2.69, 2.781], [-3.106, 5.38, 2.781], [-4.659, 2.69, 2.781], [0.0, 0.0, 2.781], [-1.553, 2.69, 2.781], [-6.216, 5.385, 4.681], [-7.762, 2.696, 4.687], [-3.106, 5.38, 4.691], [-4.662, 2.689, 4.67], [0.005, -0.008, 4.672], [-1.554, 2.687, 4.685], [-7.762, 4.49, 5.293], [0.005, 1.781, 5.258], [-4.671, 4.477, 5.269], [-6.208, 1.798, 5.281], [-1.544, 4.483, 5.275], [-3.118, 1.802, 5.279], [-9.303, 1.761, 7.143], [-4.681, 4.472, 7.152], [-1.536, 4.479, 7.175], [-6.209, 1.813, 7.18], [-3.128, 1.812, 7.183], [-7.756, 4.494, 7.207], [-3.129, 5.368, 7.702], [-7.778, 2.686, 7.72], [-1.523, 2.662, 7.722], [-6.188, 0.032, 7.808], [-9.309, 5.374, 7.82], [-4.684, 2.712, 7.835], [-7.853, 2.631, 9.531], [-3.139, 5.358, 9.554], [-1.465, 2.617, 9.589], [-6.12, 0.121, 9.671], [-0.024, 5.338, 9.761], [-4.675, 2.738, 9.784], [-1.629, 4.415, 10.115], [-3.061, 1.776, 10.122], [-4.641, 4.554, 10.36], [-9.285, 1.771, 10.432], [-7.648, 4.771, 10.447], [-6.315, 1.942, 10.52], [-7.628, 0.963, 11.492], [-6.898, 3.537, 11.526], [-2.275, 3.896, 11.697], [-2.75, 1.211, 11.776], [-0.305, 2.192, 12.33], [-4.716, 4.813, 12.325], [-5.199, 2.052, 12.575], [-0.026, 4.855, 12.836], [-1.364, 3.681, 13.274], [-3.765, 0.98, 13.256], [-6.018, 3.659, 13.262], [-8.396, 0.983, 13.32], [-6.909, 5.27, 14.068], [-7.482, 2.577, 14.087], [-2.814, 2.556, 14.062], [-2.346, 5.217, 14.107], [-5.148, 3.843, 15.049], [-0.555, 3.779, 15.141], [-4.589, 1.133, 15.07], [-9.264, 1.143, 15.106], [-6.045, 0.071, 15.86], [-1.416, 0.062, 15.872], [-8.376, 2.764, 15.889], [-3.709, 2.776, 15.853], [-6.901, 1.704, 16.631], [-2.26, 1.704, 16.618], [-7.504, 4.395, 16.625], [-2.855, 4.385, 16.675], [-5.173, 0.279, 17.654], [-0.524, 0.301, 17.633], [-4.577, 2.978, 17.635], [-9.24, 2.988, 17.679], [-6.024, 1.922, 18.402], [-1.398, 1.924, 18.4], [-8.376, 4.632, 18.418], [-3.74, 4.587, 18.468], [-6.845, 3.608, 19.123], [-2.398, 3.423, 19.3], [-7.525, 0.903, 19.142], [-2.844, 0.831, 19.18]]}, "structure_relaxed_in_r2scan": {"lattice_angstrom": [[0.0, 5.38, 0.0], [-9.318, 0.0, 0.0], [-3.724, -0.375, 35.832]], "species": ["O", "O", "O", "O", "Os", "Os", "Os", "Os", "O", "O", "O", "O", "O", "O", "O", "O", "Al", "O", "Al", "Al", "Al", "Al", "O", "Al", "N", "N", "N", "N", "N", "N", "Al", "Al", "Al", "Al", "Al", "Al", "N", "N", "N", "N", "N", "N", "Al", "Al", "Al", "Al", "Al", "Al", "N", "N", "N", "N", "N", "N", "Al", "Al", "Al", "Al", "Al", "Al", "N", "N", "N", "N", "N", "N", "Al", "Al", "Al", "Al", "Al", "Al", "N", "N", "N", "N", "N", "N", "Al", "Al", "Al", "Al", "Al", "Al", "N", "N", "N", "N", "N", "N", "Al", "Al", "Al", "Al", "Al", "Al", "N", "N", "N", "N", "N", "N", "Al", "Al", "Al", "Al", "Al", "Al", "N", "N", "N", "N", "N", "N", "Al", "Al", "Al", "Al", "Al", "Al", "O", "N", "N", "N", "N", "N", "Al", "Al", "Al", "Al", "Al", "Al", "O", "O", "O", "O", "O", "O", "O", "O", "Os", "Os", "Os", "Os", "O", "O", "O", "O", "O", "O", "O", "O", "Os", "Os", "Os", "Os", "O", "O", "O", "O", "O", "O", "O", "O", "Os", "Os", "Os", "Os", "O", "O", "O", "O"], "cartesian_positions_angstrom": [[-5.444, 5.338, -15.655], [-1.429, 2.552, -15.638], [-6.206, 2.531, -15.64], [-0.851, 5.228, -15.542], [0.087, 1.644, -14.851], [-4.672, 1.491, -14.893], [-2.383, 4.212, -14.859], [-7.691, 3.32, -14.673], [-3.745, 3.036, -14.441], [-3.275, 0.385, -14.168], [-0.779, 1.376, -13.058], [-6.677, 3.577, -12.943], [-5.41, 1.382, -12.949], [-1.86, 4.456, -12.726], [-9.054, 3.562, -12.54], [-7.797, 0.705, -12.573], [-0.097, 5.285, -12.199], [-4.56, 4.47, -12.296], [-4.627, 2.745, -12.088], [-6.181, 5.271, -12.226], [-3.186, 0.188, -12.227], [-1.452, 2.789, -12.132], [-3.043, 1.98, -12.15], [-7.766, 2.448, -12.047], [-0.034, 0.012, -10.301], [-6.247, 5.364, -10.302], [-4.728, 2.672, -10.206], [-7.743, 2.64, -10.225], [-1.466, 2.734, -10.228], [-3.084, 0.013, -10.256], [-3.085, 1.815, -9.737], [-4.659, 4.493, -9.706], [-7.784, 4.474, -9.676], [-9.318, 1.778, -9.611], [-1.564, 4.508, -9.632], [-6.209, 1.745, -9.603], [-3.099, 1.808, -7.797], [-4.665, 4.49, -7.784], [-7.775, 4.473, -7.778], [-9.313, 1.78, -7.737], [-1.551, 4.49, -7.745], [-6.217, 1.775, -7.73], [-3.115, 0.016, -7.191], [-4.649, 2.694, -7.191], [-1.56, 2.69, -7.171], [-6.213, 5.362, -7.161], [-7.764, 2.684, -7.154], [-0.001, 5.37, -7.147], [-6.215, 5.372, -5.268], [-7.765, 2.691, -5.264], [-3.11, 5.383, -5.282], [-4.657, 2.691, -5.282], [0.002, -0.003, -5.26], [-1.554, 2.689, -5.272], [-7.764, 4.481, -4.67], [-0.002, 1.794, -4.676], [-4.657, 4.481, -4.682], [-6.208, 1.792, -4.683], [-1.559, 4.483, -4.682], [-3.108, 1.793, -4.682], [-7.765, 4.483, -2.781], [0.0, 1.793, -2.781], [-4.659, 4.483, -2.781], [-6.212, 1.793, -2.781], [-1.553, 4.483, -2.781], [-3.106, 1.793, -2.781], [-6.212, 5.38, -2.193], [-7.765, 2.69, -2.193], [-3.106, 5.38, -2.193], [-4.659, 2.69, -2.193], [0.0, 0.0, -2.193], [-1.553, 2.69, -2.193], [-6.212, 5.38, -0.294], [-7.765, 2.69, -0.294], [-3.106, 5.38, -0.294], [-4.659, 2.69, -0.294], [0.0, 0.0, -0.294], [-1.553, 2.69, -0.294], [-7.765, 4.483, 0.294], [0.0, 1.793, 0.294], [-4.659, 4.483, 0.294], [-6.212, 1.793, 0.294], [-1.553, 4.483, 0.294], [-3.106, 1.793, 0.294], [-7.765, 4.483, 2.193], [0.0, 1.793, 2.193], [-4.659, 4.483, 2.193], [-6.212, 1.793, 2.193], [-1.553, 4.483, 2.193], [-3.106, 1.793, 2.193], [-6.212, 5.38, 2.781], [-7.765, 2.69, 2.781], [-3.106, 5.38, 2.781], [-4.659, 2.69, 2.781], [0.0, 0.0, 2.781], [-1.553, 2.69, 2.781], [-6.213, 5.384, 4.68], [-7.759, 2.695, 4.686], [-3.103, 5.379, 4.69], [-4.658, 2.689, 4.67], [0.008, -0.009, 4.673], [-1.551, 2.685, 4.685], [-7.758, 4.489, 5.291], [0.009, 1.779, 5.255], [-4.667, 4.476, 5.268], [-6.203, 1.796, 5.277], [-1.541, 4.482, 5.271], [-3.114, 1.801, 5.275], [-9.296, 1.756, 7.142], [-4.674, 4.472, 7.154], [-1.532, 4.475, 7.176], [-6.202, 1.809, 7.173], [-3.121, 1.807, 7.181], [-7.748, 4.489, 7.209], [-3.123, 5.367, 7.698], [-7.767, 2.679, 7.718], [-1.515, 2.656, 7.715], [-6.182, 0.032, 7.807], [-9.302, 5.368, 7.816], [-4.679, 2.708, 7.826], [-7.84, 2.608, 9.516], [-3.126, 5.359, 9.556], [-1.452, 2.604, 9.584], [-6.107, 0.128, 9.676], [-0.018, 5.326, 9.766], [-4.662, 2.737, 9.777], [-1.62, 4.402, 10.105], [-3.053, 1.781, 10.113], [-4.634, 4.548, 10.345], [-9.258, 1.768, 10.422], [-7.635, 4.776, 10.444], [-6.295, 1.945, 10.55], [-7.647, 0.975, 11.49], [-6.911, 3.528, 11.509], [-2.317, 3.867, 11.675], [-2.756, 1.187, 11.776], [-0.324, 2.2, 12.319], [-4.729, 4.8, 12.314], [-5.236, 2.023, 12.516], [-0.066, 4.867, 12.854], [-1.386, 3.664, 13.256], [-3.792, 0.972, 13.239], [-6.03, 3.65, 13.25], [-8.416, 0.97, 13.309], [-6.929, 5.257, 14.064], [-7.478, 2.571, 14.06], [-2.817, 2.551, 14.044], [-2.377, 5.2, 14.093], [-5.159, 3.838, 15.042], [-0.546, 3.757, 15.13], [-4.618, 1.123, 15.05], [-9.268, 1.132, 15.105], [-6.066, 0.076, 15.851], [-1.421, 0.048, 15.843], [-8.379, 2.766, 15.875], [-3.718, 2.776, 15.83], [-6.914, 1.719, 16.623], [-2.264, 1.696, 16.599], [-7.517, 4.407, 16.616], [-2.864, 4.393, 16.656], [-5.186, 0.303, 17.644], [-0.54, 0.301, 17.619], [-4.585, 2.999, 17.619], [-9.251, 2.997, 17.674], [-6.026, 1.953, 18.4], [-1.41, 1.934, 18.382], [-8.385, 4.657, 18.414], [-3.741, 4.639, 18.442], [-6.841, 3.644, 19.122], [-2.377, 3.484, 19.253], [-7.532, 0.937, 19.136], [-2.876, 0.889, 19.157]]}}], "notes_on_the_results": {"notes": ["a negative interface energy may mean that the two crystals gain by reacting, or may come from where a free chemical potential was put in its range. The barrier is that of the arrangements found, and another search could give a different one", "the search could add or remove atoms at the chemical potentials given, as if from a reservoir, and the interface energy includes what that gained; had the two crystals been their only source, with pure elements left over, the same cells would give −0.81 J/m², or less if those elements reacted in turn"]}, "run_times": ["structure search with the learned potential PET-MAD, 2 runs (172 to 215 atoms): 1,023 to 1,244 s each on 16 vCPUs (AMD EPYC).", "r²SCAN relaxation in our DFT code (172 atoms): 282 s on 16 vCPUs (Intel Xeon).", "r²SCAN single point in our DFT code (172 atoms): 1,383 s on 16 vCPUs (Intel Xeon)."]}